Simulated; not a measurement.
{"film": "amorphous In–Ga oxide (In:Ga = 1:2)", "defect": "one added H", "method": "Plane-wave PAW DFT in our DFT code, at the one k-point (¼, ¼, ¼) and at the film's own fixed lattice. r²SCAN found the structures, with the middle of a smooth cutoff at 330 eV in the searches and then at 540 eV. HSE06, DD-PBE0 and HISS are single points at those structures, at 510 eV. DD-PBE0 has 1/ε∞ = 0.284 of exact exchange, by the film's calculated ε∞, and HISS is a double range-separated hybrid. An even number of electrons was relaxed without spin, and then tested for a lower magnetic state in r²SCAN, but in the hybrids only at saddles with a narrow gap. \"HSE06, relaxed\" is no single point, but has each structure converged again in HSE06. At each charge DFT relaxed starting structures about the site, and for a full shell that stayed there a learned potential proposed more. The lowest form at the site was taken, which needn't be the lowest in the cell. Where hops were searched, it then settled, step by step, into any lower minimum that it reaches with its electrons kept, either over less than 0.2 eV or, if that minimum is no hop away, by a way no higher than its lowest hop. Values are for the settled form unless they say otherwise. H was searched throughout one sphere, of radius 3.5 Å about an O, so its forms lie at different places. At +1 it's a hydroxyl. At −1 it was searched as H⁻ on metal, and separately as a hydroxyl beside two electrons that metals trap within 4.2 Å of the H, and a level takes the lower of those in each method unless it says otherwise. That second search mostly began by drawing two metals together as the O between them made way. It had no learned potential, hops or settling, so how fast its form arises is unknown, and charge 0 wasn't started from it. A formation energy has the Fermi level at the conduction edge, counts O from ½O₂ and H from ½H₂ at rest, and has Kumagai and Oba's correction for a charge's images. A level (q/q′) is the Fermi level at which those charges tie. Levels are counted from the same method's conduction edge in the perfect cell, with its atoms at rest, so a negative one is in the gap and a positive one in the band. A hop moves an O or H by over 1.5 Å to another site, or changes what an H is bonded to. It keeps any trapped electrons at every minimum and saddle on its way, and in r²SCAN has a barrier back of at least 0.15 eV. Its barrier is r²SCAN's highest saddle over the start, with no zero-point energy or correction for images. Where it has several, those within 0.1 eV of that one were tested too, and some lower ones, as where its prefactor is large. Its rate adds the waiting time over any of them that lengthens the wait by a quarter or more in some method. An untested one may still be the slowest. A rate is along that one way, and counts no time in any minimum but the start. A hop's end may fall further. A single hop may be undone, so these aren't the activation energies of diffusion. Rates are from harmonic transition-state theory with quantum modes and no thermal expansion, times Skodje and Truhlar's tunnelling factor for a parabolic barrier. A prefactor is one saddle's rate divided by exp(−barrier/kT), so it includes the zero-point energy, which the barrier leaves out. Every method's rate has r²SCAN's prefactor, in which any other mode within 15 cm⁻¹ of zero counts as 15. A site that has no such form, as one that traps nothing, has no value. A hop is a site's lowest of its sort in r²SCAN, even where the defect would sooner ionise. A site has no value where none of that sort was converged, and may have none where its search suggests a lower one, so those that have one needn't be typical. Nor has it one in a method in which the hop is shallow, with a filled level at its start or a counted saddle over the conduction edge or within 0.3 eV of it. Two sites of a cell that give the same values, as where they lead to one form, count once. Each quantity is over the sites that have it in all the methods shown, and a method that lacks over a fifth of its sites isn't shown. Sites are grouped by the metals about the vacant site, the hydroxyl's O or the hydride, and for a level about the O that was taken out.", "film's_making": "The film is modelled by 8 cubic, periodic and stoichiometric cells of 180 atoms, with no surface and no hydrogen of their own. A learned potential cooled each from a melt, at 10 K/ps from 1,900 to 700 K, at no pressure. r²SCAN relaxed the cells to zero pressure, though a cube keeps a shear stress of about 1 GPa, and aged them: it put a vacancy (neutral, and +2) or a proton at each O, or a hydride beside each metal atom, relaxed, undid that and relaxed again, and kept any form that was over 0.04 eV lower with no O–O or metal–metal bond. A wider search can still find lower ones. A sputtered or ALD film isn't made so, and its structure may differ.", "known_errors": {"levels": "At 34 sites r²SCAN's search was repeated with twice the effort and another seed. Of their 60 forms, 49 kept their energy within 0.05 eV. Seven came out lower, by up to 0.4 eV (about 30% of r²SCAN's gap), and four higher, by up to 0.75. Forms in five compositions were relaxed again in cells eight times as large, in r²SCAN at the lower cutoff and with no new search. Some bare vacancies then gave their electrons to the band, and fell by 0.4 to 1.5 eV (30% of r²SCAN's gap or more), so the small cell can hold forms that a film wouldn't. They were all three neutral ones whose filled level lay within 0.3 eV of the conduction edge, three of 13 from there to 0.7, and seven of nine at +1 within 0.6, but none of 13 deeper forms. With electrons kept at the defect, 39 levels moved by 0.05 eV (root mean square; 4% of that gap), and 81 formation energies by 0.06, but 20 others, in which more than five atoms move over 0.5 Å, by 0.18 (15%). At the same structures, 16 r²SCAN levels differed in VASP by 0.04 eV, and 40 formation energies by 0.07 (root mean squares; 3 and 5% of the gap). From each method's conduction edge, 29 levels lay on average 0.57 eV higher in r²SCAN than in the RPA with G₀W₀'s edge, and 0.40 higher in HSE06 (19 and 14% of G₀W₀'s gap). DD-PBE0's and HISS's differed from the RPA's by 2 and 5% of it (root mean squares), though their gaps are 17% wider. Those tests were made before the hydroxyl was searched at −1. With about twice the starts its energy stayed within 0.05 eV at 17 of 24 sites, fell at six, by up to 0.3 eV (about 25% of r²SCAN's gap), and rose at one, by 0.4. A site then also starts from the whole cell's other minima, which lowered about one in eight, by a median of 0.3 eV and up to 1.2. Others may be missed by as much. In cells eight times as large, 20 forms with two electrons trapped beside one H were relaxed again too. Five of the nine whose filled level lay over r²SCAN's conduction edge or within 0.3 eV of it gave them to the band, but none of 11 deeper ones. With their electrons kept, their levels moved by 0.05 eV (root mean square; 3% of r²SCAN's gap). With the hydroxyl, 13 r²SCAN levels differed in VASP by 0.02 eV (2% of the gap), and 11 lay on average 0.57 eV over the RPA's, HSE06's 0.36 over, DD-PBE0's 0.04 under and HISS's 0.06 over (19, 12, 1 and 2% of G₀W₀'s gap). The correction for images puts its whole charge at the H, which by a model of two point charges lowers its level by about 0.02 eV.", "hops": "At 34 sites r²SCAN's search was repeated with twice the effort and another seed. Of their 50 lowest barriers, 37 stayed within 0.05 eV. The rest moved by a median of 24%, and three several-fold, mostly as the defect began in another form. At the full cutoff and with opposite finite differences, 12 hops' r²SCAN prefactors moved by 0.08 of a decade (root mean square; 20%), but the harmonic approximation itself wasn't tested. Converged again in cells eight times as large, in r²SCAN at the lower cutoff, 61 barriers moved by 0.10 eV (root mean square; 12% of their mean), and most where the defect rearranges the film widely. Nine more had saddles whose filled level lay over r²SCAN's conduction edge or within 0.3 eV of it, and at least four of those ionised. Even with their electrons kept at the defect, the nine fell by 25% on average (17% in HSE06 at those structures), and two by over 75%. At the same structures, 31 r²SCAN barriers differed in VASP by 0.05 eV (root mean square; 6%). Against the RPA at the same structures, 36 barriers of defects with H were on average 12% lower in r²SCAN, and 7 to 8% in HSE06 and DD-PBE0, while HISS's scattered by 12%. For 24 of bare vacancies, the root mean square difference was 5% in HSE06 and DD-PBE0, 10% in r²SCAN and 14% in HISS. "}, "lab_check": {"levels": "We found no measured thermodynamic level or formation energy of this defect in an amorphous film, so those and their trends with composition are unchecked. r²SCAN and HSE06 make H a shallow donor in crystalline ZnO, In₂O₃ and β-Ga₂O₃, as H or muonium is observed to be, while DD-PBE0 and HISS put its (+1/−1) level 0.3 eV under β-Ga₂O₃'s conduction edge. In dense amorphous InGaZnO₄ each method makes the lowest H⁺ stabler than the lowest H⁻ up to the conduction edge, in all eight cells, and in HSE06 no neutral atom was stable at any of 58 sites, as measured carriers and muons imply. A hydroxyl beside two trapped electrons, which was searched after that check, is stabler than the cell's lowest H⁺ at the edge in one of them in DD-PBE0 and HISS, and in none in r²SCAN or HSE06. With no bar set, H⁻'s filled level there (at the 50 or so sites where it stood out from the valence band) was on average 27% shallower in HSE06 than a measured state that grows with H but may be OH's, and 3 to 6% deeper in HISS and DD-PBE0. Five of hydrogen's harmonic wavenumbers in crystalline ZnO and In₂O₃ were 5.3% from measured ones in r²SCAN (root mean square, with the stretches' anharmonicity taken out), which just misses our bar of 5%. HSE06's gap of amorphous InGaZnO₄ is 21% under measured ones, and DD-PBE0's and HISS's are 8 to 9% over.", "hops": "We found no measurement of single hops in a film, or of H⁻'s, so only H⁺'s long-range diffusion was tested. For H⁺ in crystalline In₂O₃, HSE06's diffusivity at 450 °C was 6 times the measured one, within our bar of 30 times, but its activation energy was 44% (0.21 eV) too high, which misses our bar of 25%. In amorphous InGaZnO₄, HSE06's diffusivity (a geometric mean of eight cells) was off from four measured ones by a factor of 12 (from the logarithms' root mean square), within the bar of 30, being about 12 times too low at 100 °C and 19 times too high at 400. Its activation energy was 54% (0.44 eV) over the slope through those four, which misses the bar of 25%, and the other methods' were 46 to 68% over. The search was widened after the first comparison, in which HSE06 had a factor of 14 and 61%. The four are from one study, by way of a later paper's figure, of films rich in H whose ratio we took to be 1:1:1, and don't lie on one line: deuterium's slope up to 200 °C is 0.89 eV, and H's from 300 °C is 1.29. In crystalline ZnO, where we set no bar as measured slopes disagree, HSE06's diffusivity at 300 °C was about 85 times two measured ones, which traps may lower. Models of films' anneals and transistors' drift that were built on like calculations have missed their tests against measurements."}, "density_g/cm³": 5.82, "sites": "32 in 8 cells, each chosen at random, apart from its cell's others", "of_which_are_in_a_lower_form_of_their_cell,_to_which_the_defect_led,_and_needn't_be_typical": 1, "the level (+1/−1) from the conduction edge, in eV": {"sites": 30, "note": "At 3 of those 30 sites it rests on a form that is shallow in r²SCAN, with a filled level over the conduction edge or within 0.3 eV of it, and half or more of such forms ionised in a larger cell."}, "the level (+1/−1) from the conduction edge once each charge has made the most downhill of its lowest few hops, if any, in eV": {"sites": 30, "note": "At 3 of those 30 sites it rests on a form that is shallow in r²SCAN, with a filled level over the conduction edge or within 0.3 eV of it, and half or more of such forms ionised in a larger cell."}, "the formation energy at charge +1, in eV": {"sites": 29}, "the formation energy at charge −1, in eV": {"sites": 31, "note": "At 3 of those 31 sites it rests on a form that is shallow in r²SCAN, with a filled level over the conduction edge or within 0.3 eV of it, and half or more of such forms ionised in a larger cell."}, "the highest filled Kohn–Sham level with over 8% on H, where that is near or over the valence edge, at charge −1, from the conduction edge, in eV": {"sites": 27, "note": "It leaves out any site whose level is buried in the valence band in one of these methods, and so may be too shallow."}, "the trapped electrons' Kohn–Sham level, where it's the highest filled one, at charge −1, from the conduction edge, in eV": {"sites": 30, "note": "It leaves out any site whose level is buried in the valence band in one of these methods, and so may be too shallow. At 4 of those 30 sites it rests on a form that is shallow in r²SCAN, with a filled level over the conduction edge or within 0.3 eV of it, and half or more of such forms ionised in a larger cell."}, "the formation energy at charge −1 with H⁻ alone, in eV": {"sites": 31}, "the energy at charge −1 of the hydroxyl beside trapped electrons, over H⁻'s, in eV": {"sites": 31, "note": "At 4 of those 31 sites it rests on a form that is shallow in r²SCAN, with a filled level over the conduction edge or within 0.3 eV of it, and half or more of such forms ionised in a larger cell."}, "the barrier of the lowest hop found at charge +1 (the proton moves to another O), in eV": {"sites": 24}, "log10 of the rate per second of the lowest hop found at charge +1 (the proton moves to another O), at 100 °C": {"sites": 24}, "log10 of the rate per second of the lowest hop found at charge +1 (the proton moves to another O), at 250 °C": {"sites": 24, "note": "At 1 of the 32 sites the hop is too fast for the theory in some method, and the mean takes its formula's rate all the same, up to kT/h."}, "log10 of the rate per second of the lowest hop found at charge +1 (the proton moves to another O), at 400 °C": {"sites": 24, "note": "At 1 of the 32 sites the hop is too fast for the theory in some method, and the mean takes its formula's rate all the same, up to kT/h."}, "the barrier of the lowest hop found at charge −1 (H moves among the metals), in eV": {"sites": 30, "note": "In r²SCAN the defect would probably ionise first at 3 of them."}, "log10 of the rate per second of the lowest hop found at charge −1 (H moves among the metals), at 100 °C": {"sites": 31, "note": "At 1 of the 32 sites the hop is too fast for the theory in some method, and the mean takes its formula's rate all the same, up to kT/h."}, "log10 of the rate per second of the lowest hop found at charge −1 (H moves among the metals), at 250 °C": {"sites": 30, "note": "At 1 of the 32 sites the hop is too fast for the theory in some method, and the mean takes its formula's rate all the same, up to kT/h."}, "log10 of the rate per second of the lowest hop found at charge −1 (H moves among the metals), at 400 °C": {"sites": 30, "note": "At 1 of the 32 sites the hop is too fast for the theory in some method, and the mean takes its formula's rate all the same, up to kT/h."}, "the barrier of the lowest hop found at charge −1 (from H on metal to a hydroxyl), in eV": {"sites": 18, "note": "In r²SCAN the defect would probably ionise first at 1 of them, and the hop is shallow at 9 of them, where a larger cell would probably lower its barrier."}, "log10 of the rate per second of the lowest hop found at charge −1 (from H on metal to a hydroxyl), at 100 °C": {"sites": 18}, "log10 of the rate per second of the lowest hop found at charge −1 (from H on metal to a hydroxyl), at 250 °C": {"sites": 18}, "log10 of the rate per second of the lowest hop found at charge −1 (from H on metal to a hydroxyl), at 400 °C": {"sites": 18}}